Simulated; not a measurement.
{"formula": "CuFeV2O7", "space_group": "C2", "property": "relaxed structure and formation energy", "method": {"name": "r²SCAN+U (U = 2.5 eV on Fe and 1 eV on V)", "program": "dft", "known_error": "On oxides and halides with a U in our tests, it missed measured formation enthalpies by 0.03 eV per atom and volumes by 1% on average. Its competing phases and elements may have used any of our builds. Put on one zero, their energies agreed within 0.13 meV per atom in nine of ten, but about one magnetic run in fifty ended in another state."}, "notes": ["A learned potential took the relaxation's first steps, and DFT finished it. No distortion of lower symmetry was looked for, except any that an order of spins or orbitals brings, so the crystal may be unstable against one.", "The hull is built from a list of measured and predicted phases of these elements, in the same method. Most of those were relaxed by a learned potential and then loosely by DFT, which in a few left the potential's cell as it was.", "The energies of the metals with a U, and of O₂, F₂ and Cl₂, each have a shift that is fitted to measured formation enthalpies.", "A label such as O1 counts that element's sites, in the structure's order.", "The formation energy is relative to fcc Cu, Fe's fitted energy, V's fitted energy and O₂'s fitted energy.", "Our list of phases has no other structure of this formula, so none was compared.", "r²SCAN binds monovalent Cu in oxides too weakly against divalent Cu and the metal, by about 0.1 eV for each Cu atom in our test against measurement. So it makes Cu₂O unstable against CuO and Cu, though the real one is stable.", "Its gap is called direct or indirect in the zone of the magnetic cell, which is twice as large as the crystal's primitive cell and folds its bands.", "In our tests on oxides, the gap in r²SCAN with a U missed measured ones by 0.5 eV on average, and was about as often too wide as too narrow.", "r²SCAN+U can choose the wrong magnetic order, or give one to a crystal that really has none."], "values": {"formation_energy_eV_per_atom": -1.945, "energy_above_hull_meV_per_atom": 12, "band_gap_eV": 0.56, "gap_is_direct": false, "least_direct_gap_eV": 0.58, "density_g_per_cm3": 4.18, "volume_Å3_per_atom": 12.03, "magnetic_order": "antiferromagnetic", "kind_of_order_is_decided_in_this_method": true, "net_moment_μB_per_formula_unit": 0.0, "dimensions_of_bonding": 3, "is_polar": true, "nearest_neighbours_Å": {"V–O": 1.67, "Fe–O": 1.95, "Cu–O": 2.02}, "neighbours": {"Cu": "4 O (2 at 2.02 and 2 at 2.07 Å) [CuO₄, with angles of 82, 95, 111 and 140°]", "Fe": "6 O (2 at 1.95, 2 at 2.01 and 2 at 2.07 Å) [FeO₆ octahedron, angles 81 to 98°]", "V": "4 O (1 at 1.67, 2 at 1.73 and 1 at 1.76 Å) [VO₄ tetrahedron, angles 104 to 121°]", "O1": "2 V at 1.76 Å (141° apart)", "O2 and O4": "1 V at 1.73 Å, 1 Fe at 2.01 to 2.07 Å and 1 Cu at 2.02 to 2.07 Å", "O3": "1 V at 1.67 Å and 1 Fe at 1.95 Å (V–O–Fe 157°)"}, "shortest_distances_of_other_pairs_Å": {"Cu–Fe": 3.04, "Cu–V": 3.13, "Fe–V": 3.29, "V–V": 3.32}, "lowest_mixture_of_other_formulas": [{"formula": "Cu2V2O7", "space_group": "C2/c", "share_of_atoms": 0.5, "formation_energy_eV_per_atom": -1.796, "structure_is_from": "the Materials Project"}, {"formula": "VO2", "space_group": "P2_1/c", "share_of_atoms": 0.273, "formation_energy_eV_per_atom": -2.465, "structure_is_from": "our own calculations"}, {"formula": "Fe2O3", "space_group": "R-3c", "share_of_atoms": 0.227, "formation_energy_eV_per_atom": -1.703, "structure_is_from": "the Materials Project"}], "energy_above_that_mixture_meV_per_atom": 12}, "structure": {"cell": {"a": 6.806, "b": 8.171, "c": 4.951, "beta": 105.97}, "sites": [["Cu", "2a", 0, 0, 0], ["Fe", "2a", 0, 0.3726, 0], ["V", "4c", 0.2161, 0.7196, 0.4058], ["O", "2b", 0, 0.7921, 0.5], ["O", "4c", 0.0966, 0.1917, 0.2797], ["O", "4c", 0.158, 0.5353, 0.2584], ["O", "4c", 0.2493, 0.8609, 0.1612]], "relaxed_in": "r²SCAN+U (U = 2.5 eV on Fe and 1 eV on V)", "before_relaxation": {"source": "a calculated one from the Open Quantum Materials Database", "space_group": "C2", "cell": {"a": 6.487, "b": 8.292, "c": 4.937, "beta": 104.01}, "sites": [["Cu", "2a", 0, 0, 0], ["Fe", "2a", 0, 0.3686, 0], ["V", "4c", 0.2331, 0.7077, 0.4003], ["O", "2b", 0, 0.7711, 0.5], ["O", "4c", 0.0768, 0.1858, 0.2757], ["O", "4c", 0.1674, 0.5229, 0.2575], ["O", "4c", 0.2407, 0.8586, 0.1546]]}}, "notes_on_the_results": {"notes": ["Through its 4 O, Cu shares an edge with 1 Fe, and corners with 2 Fe and 4 V. Through its 6 O, Fe shares an edge with 1 Cu, and corners with 2 Cu and 6 V. Through its 4 O, V shares corners with 2 Cu, 3 Fe and 1 V (V–O–V 141°).", "Occupations of the d shells' natural orbitals, out of 1 for each spin, with U = 2.5 eV on Fe and 1 eV on V: Fe, majority 0.99 × 3, 0.98 × 2 and minority 0.25, 0.24, 0.10 × 2, 0.09; V, 0.36, 0.35, 0.32, 0.30, 0.29 in both spins."]}, "run_times": {"relaxation_and_ground_state": ["The learned potential PET-OMat, first guess at the structure, which DFT may not use (11 atoms): 8 s on 4 vCPUs (AMD EPYC).", "r²SCAN+U single point, 8 runs (11 atoms): from 14 s (144 k-points, light settings) to 29 s (144 k-points, spin-polarised, light settings) on 4 vCPUs (AMD EPYC), summing to 2.9 min.", "r²SCAN+U single point, 8 runs (spin-polarised): from 15 s (22 atoms, 72 k-points, light settings) to 42 s (22 atoms, 144 k-points) on 16 vCPUs (AMD EPYC), summing to 2.8 min.", "r²SCAN+U search for the lowest filling of the orbitals (11 atoms, 3×3×3 k-mesh, spin-polarised, light settings): 18 s on 4 vCPUs (AMD EPYC).", "r²SCAN+U relaxation (11 atoms, 144 k-points, spin-polarised, 9 steps): 26 s on 16 vCPUs (AMD EPYC).", "r²SCAN+U single point with band energies, 3 runs (22 atoms, 144 k-points, spin-polarised): from 29 s (bands at 22 k-points) to 63 s (bands at 164 k-points) on 16 vCPUs (AMD EPYC), summing to 2.2 min.", "Together these used 1.7 vCPU-hours."]}}